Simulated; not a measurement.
{"formula": "In2V2O7", "space_group": "Cm", "property": "vacancy", "of": {"defect": "O vacancy", "site": ["O", "4b", 0.2301, 0.3325, 0.2127], "charge": 0}, "method": {"name": "r²SCAN+U (U = 1 eV on V) supercell, relaxed in a fixed cell", "program": "dft", "known_error": ""}, "notes": ["It is in a ferromagnetic supercell of 66 atoms that repeats every 10.3 Å.", "With a U, the energy of elemental O has a shift that is fitted to measured formation enthalpies.", "In the compound the chemical potential of O is at most its element's, and wherever it is lower, the vacancy costs less by as much.", "Only the neutral defect was calculated, though in a crystal with a gap a charged one may cost less.", "An element's sites are numbered in the order in which the structure lists them.", "The remaining notes are on the crystal's structure and ground state.", "The crystal's structure is within 0.1 Å of space group C2/m.", "r²SCAN+U can choose the wrong magnetic order, or give one to a crystal that really has none.", "A U can give moments to a compound with one d electron that really has none, as it does the metal SrVO₃, and VO₂, whose ions really pair.", "With a U, an order of the d orbitals can distort a crystal far more than it really does."], "caution": "The crystal's structure or ground state is in some doubt; see the notes after the results.", "structure": {"cell": {"a": 6.355, "b": 9.128, "c": 5.142, "beta": 100.13}, "sites": [["In", "4b", 0, 0.187, 0], ["V", "2a", 0.2478, 0, 0.6016], ["V", "2a", 0.7478, 0, 0.397], ["O", "2a", 0.0725, 0, 0.2741], ["O", "2a", 0.5008, 0, 0.5006], ["O", "2a", 0.9277, 0, 0.7229], ["O", "4b", 0.2301, 0.3325, 0.2127], ["O", "4b", 0.2712, 0.1662, 0.7982]], "relaxed_in": "r²SCAN+U (U = 1 eV on V)", "starting_structure": "a calculated one from the Alexandria database"}, "values": {"formation_energy_with_its_atom_put_in_its_element_eV": 4.61, "element_as": "O₂'s fitted energy", "change_of_net_moment_muB": 0.0}, "ground_state": {"method": "r²SCAN+U", "program": "dft", "energy_above_hull_meV_per_atom": 26, "magnetic_order": "ferromagnetic", "kind_of_order_is_decided_in_this_method": false}, "notes_on_the_results": {"notes": ["Of the sites that DFT relaxed, the cheapest is O4.", "Relaxing moves the nearest atoms: 1 V by 0.09 Å inwards; 1 In by 0.61 Å inwards. The distances that shorten by 0.4 Å or more, to under 3.6 Å, are 1 In–V from 3.70 to 2.98 Å and 1 In–O from 3.84 to 3.24 Å.", "The crystal's gap in r²SCAN+U is 0.56 eV, and the vacancy leaves no level deep in it, and no free electrons or holes. Its filled levels lie in the valence band or near it, so any electrons that it frees lie that low, which doesn't rule out a deep donor.", "Taken as a simple anion's, the vacancy frees two electrons. A U can hold them on single atoms, so relaxations were started with them on chosen atoms, and with none chosen. In the lowest, they go mainly to 1 V at 1.8 Å, 1 V at 3.9 Å and 1 V at 5.6 Å from the empty site. The moment within those atoms' spheres is 0.3 to 1.3 μB, against 0.7 to 0.9 in the crystal. Every start ended in that state. Other placements may be lower.", "The vacancy is set against the supercell relaxed without it, which lies 0.03 eV under the undistorted crystal. A learned potential (PET-OMat) gave DFT its first guesses, and found no other low minimum by pushing the atoms around this vacancy. Also relaxed: O5 from its first guess, at the same energy (its largest move is In's 0.65 Å and its shortest new contact is In–V at 2.99 Å); O2, at the same energy (its largest move is V's 0.26 Å); O5 from a pushed guess, 0.18 eV higher (its largest move is O's 1.27 Å and its shortest new contact is In–O at 2.22 Å); O1 from its first guess, 0.52 eV higher; O3 from its first guess, 0.52 eV higher; O1 from a pushed guess, 0.71 eV higher; O3 from a pushed guess, 0.71 eV higher.", "The remaining notes are on the crystal's structure and ground state.", "The crystal's relaxation began in space group C2/m with 11 atoms in the primitive cell, and didn't keep that symmetry.", "The magnetic order is undecided, since the lowest states are too close to rank with confidence.", "The gap depends on the order: in r²SCAN+U and on the same k-points, another state, with opposed spins and no net moment, has a gap that is 0.28 eV wider."]}, "run_times": {"this_property": ["The learned potential PET-OMat, relaxations of a supercell with a vacancy (65 atoms, 5 defect positions): 2.2 min on 16 vCPUs (AMD EPYC).", "r²SCAN+U relaxation in a fixed cell, 22 runs (3×3×3 k-mesh, spin-polarised): from 3.6 min (66 atoms, 11 steps) to 31 min (65 atoms, 31 steps) on 16 vCPUs, summing to 4.6 h.", "r²SCAN+U relaxation in a fixed cell, 4 runs (65 atoms, 3×3×3 k-mesh, spin-polarised): from 23 s (13 steps) to 40 s (21 steps) on one H100 GPU, summing to 2.1 min.", "r²SCAN+U single point, 2 runs (11 atoms, spin-polarised): 52 s (162 k-points) and 96 s (384 k-points) on 4 vCPUs (Intel Xeon 6975P-C).", "r²SCAN+U single point, 4 runs (4×4×4 k-mesh, spin-polarised): from 2.4 min (65 atoms) to 6.5 min (66 atoms) on 16 vCPUs, summing to 15 min.", "Together these used 79 vCPU-hours and 2.1 min of an H100.", "Its runs, timed or not, include those on the perfect crystal, but not any shared ones behind its element's energy."]}}